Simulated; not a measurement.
{"formula": "Mg3MnH7", "space_group": "P6_3/mmc", "property": "phonon spectrum", "method": {"name": "harmonic phonons by finite displacements in r²SCAN", "program": "Our DFT code for the forces and phonopy 4.13 for the interpolation, with our own scripts for the force constants and sums", "known_error": "In our tests of r²SCAN, 11 of 136 crystals with a measured structure had an imaginary mode, and in 7 crystals whose lowest mode was at 20i to 73i cm⁻¹, VASP's lay within 9 cm⁻¹ of it."}, "notes": ["The force constants are from frozen waves at 4 distinct wavevectors, on a superlattice that is at least 9 Å across.", "The LO–TO splitting is from Born charges and ε∞ found by perturbation theory in our DFT code with r²SCAN.", "The zone's boundary is listed only where a wave doubles the cell.", "The dispersion's lines are in the reciprocal axes of the conventional cell, and run from Γ up to the wave that doubles the primitive cell. A point with * is interpolated, which is least sure for the lowest branches, and can make a real mode imaginary. At ζ = 0 the longitudinal modes have their shift for that direction. On a superlattice under 10 Å across, a low mode with * can be off by half or more, as one was in our test of HfVGe.", "A negative frequency is an imaginary one.", "The remaining notes are on the crystal's structure and ground state.", "The gap in r²SCAN is typically 20 to 30% too narrow, by our tests."], "caution": "Some of these results are doubtful; see the notes after them.", "structure": {"cell": {"a": 4.646, "c": 10.197}, "sites": [["Mg", "2b", 0, 0, 0.25], ["Mg", "4f", "1/3", "2/3", 0.0655], ["Mn", "2a", 0, 0, 0], ["H", "2c", "1/3", "2/3", 0.25], ["H", "12k", 0.1633, 0.3266, 0.5932]], "relaxed_in": "r²SCAN", "starting_structure": "a calculated one from the Materials Project"}, "values": {"has_imaginary_modes": true, "most_imaginary_frequency_cm-1": -109, "most_imaginary_at": "Γ", "highest_frequency_cm-1": 1791, "optical_frequencies_at_gamma_cm-1": [-109, -103, 97, 97, 98, 98, 117, 117, 214, 214, 216, 216, 222, 241, 251, 251, 254, 254, 296, 301, 378, 390, 395, 464, 464, 547, 547, 553, 553, 612, 613, 624, 624, 713, 713, 719, 719, 963, 963, 968, 968, 969, 969, 973, 973, 1012, 1022, 1108, 1115, 1512, 1587, 1665, 1665, 1675, 1675, 1714, 1714, 1721, 1721, 1743, 1764, 1770, 1772], "frequencies_at_zone_boundary_cm-1": {"A": [-106, -106, 71, 71, 71, 71, 103, 103, 103, 103, 140, 140, 215, 215, 215, 215, 253, 253, 253, 253, 268, 268, 345, 345, 442, 442, 493, 493, 493, 493, 602, 602, 602, 602, 612, 612, 716, 716, 716, 716, 965, 965, 965, 965, 972, 972, 972, 972, 1017, 1017, 1112, 1112, 1587, 1587, 1669, 1669, 1669, 1669, 1718, 1718, 1718, 1718, 1764, 1764, 1771, 1771], "M": [-88, -65, 100, 124, 148, 161, 167, 169, 169, 190, 203, 204, 234, 268, 271, 271, 272, 283, 287, 289, 293, 293, 338, 339, 394, 397, 539, 545, 570, 582, 611, 612, 625, 639, 643, 648, 654, 669, 703, 707, 952, 954, 960, 961, 963, 965, 972, 979, 990, 996, 1095, 1095, 1517, 1519, 1661, 1663, 1673, 1673, 1720, 1724, 1728, 1728, 1739, 1749, 1782, 1791], "L": [-78, -78, 100, 100, 159, 159, 162, 162, 188, 188, 208, 208, 246, 246, 268, 268, 277, 277, 293, 293, 298, 298, 342, 342, 383, 383, 541, 541, 595, 595, 596, 596, 634, 634, 651, 651, 654, 654, 705, 705, 954, 954, 962, 962, 962, 962, 976, 976, 993, 993, 1095, 1095, 1518, 1518, 1667, 1667, 1668, 1668, 1724, 1724, 1726, 1726, 1744, 1744, 1787, 1787]}, "dispersion_cm-1": {"(ζ, 0, 0)": {"ζ = 0": [-109, -103, 0, 0, 0, 97, 97, 98, 117, 117, 153, 214, 214, 216, 222, 241, 251, 251, 254, 254, 296, 301, 356, 378, 390, 395, 464, 464, 547, 553, 553, 611, 612, 613, 624, 624, 713, 713, 719, 732, 963, 963, 968, 968, 969, 969, 973, 973, 1012, 1022, 1108, 1115, 1512, 1587, 1665, 1665, 1675, 1702, 1714, 1714, 1721, 1721, 1743, 1764, 1770, 1772], "ζ = 1/4*": [-34, 53, 95, 96, 108, 132, 146, 154, 161, 180, 181, 199, 200, 211, 238, 244, 256, 265, 265, 265, 293, 309, 332, 359, 390, 394, 493, 529, 558, 558, 595, 595, 608, 620, 636, 648, 689, 697, 712, 724, 958, 961, 962, 965, 968, 968, 969, 974, 1002, 1011, 1101, 1105, 1513, 1548, 1664, 1674, 1677, 1690, 1697, 1715, 1717, 1725, 1758, 1764, 1769, 1782], "ζ = 1/2": [-88, -65, 100, 124, 148, 161, 167, 169, 169, 190, 203, 204, 234, 268, 271, 271, 272, 283, 287, 289, 293, 293, 338, 339, 394, 397, 539, 545, 570, 582, 611, 612, 625, 639, 643, 648, 654, 669, 703, 707, 952, 954, 960, 961, 963, 965, 972, 979, 990, 996, 1095, 1095, 1517, 1519, 1661, 1663, 1673, 1673, 1720, 1724, 1728, 1728, 1739, 1749, 1782, 1791]}, "(ζ, ζ, 0)": {"ζ = 0": [-109, -103, 0, 0, 0, 97, 97, 98, 117, 117, 153, 214, 214, 216, 222, 241, 251, 251, 254, 254, 296, 301, 356, 378, 390, 395, 464, 464, 547, 553, 553, 611, 612, 613, 624, 624, 713, 713, 719, 732, 963, 963, 968, 968, 969, 969, 973, 973, 1012, 1022, 1108, 1115, 1512, 1587, 1665, 1665, 1675, 1702, 1714, 1714, 1721, 1721, 1743, 1764, 1770, 1772], "ζ = 1/3*": [-44, -44, 110, 110, 145, 163, 179, 185, 185, 209, 228, 228, 246, 246, 254, 254, 270, 283, 283, 289, 323, 333, 333, 336, 394, 395, 566, 566, 582, 582, 592, 592, 607, 607, 628, 649, 691, 691, 696, 696, 951, 951, 959, 959, 968, 968, 978, 978, 979, 989, 1092, 1092, 1516, 1516, 1660, 1672, 1684, 1684, 1693, 1693, 1722, 1725, 1770, 1770, 1779, 1779], "ζ = 1/2": [-88, -65, 100, 124, 148, 161, 167, 169, 169, 190, 203, 204, 234, 268, 271, 271, 272, 283, 287, 289, 293, 293, 338, 339, 394, 397, 539, 545, 570, 582, 611, 612, 625, 639, 643, 648, 654, 669, 703, 707, 952, 954, 960, 961, 963, 965, 972, 979, 990, 996, 1095, 1095, 1517, 1519, 1661, 1663, 1673, 1673, 1720, 1724, 1728, 1728, 1739, 1749, 1782, 1791]}, "(0, 0, ζ)": {"ζ = 0": [-109, -103, 0, 0, 0, 97, 97, 98, 98, 117, 117, 214, 214, 216, 216, 222, 241, 251, 251, 254, 254, 301, 314, 378, 390, 464, 464, 469, 547, 547, 553, 553, 612, 613, 624, 624, 713, 713, 719, 719, 963, 963, 968, 968, 969, 969, 973, 973, 1012, 1022, 1108, 1115, 1587, 1587, 1665, 1665, 1675, 1675, 1714, 1714, 1721, 1721, 1763, 1764, 1770, 1772], "ζ = 1/4*": [-108, -104, 38, 38, 73, 92, 92, 99, 99, 111, 111, 195, 214, 214, 215, 215, 252, 252, 252, 254, 254, 286, 328, 362, 414, 462, 472, 472, 521, 521, 578, 578, 612, 613, 618, 618, 714, 714, 719, 719, 963, 963, 967, 967, 971, 971, 972, 972, 1013, 1021, 1109, 1114, 1587, 1587, 1666, 1666, 1673, 1673, 1715, 1715, 1720, 1720, 1764, 1764, 1770, 1771], "ζ = 1/2": [-106, -106, 71, 71, 71, 71, 103, 103, 103, 103, 140, 140, 215, 215, 215, 215, 253, 253, 253, 253, 268, 268, 345, 345, 442, 442, 493, 493, 493, 493, 602, 602, 602, 602, 612, 612, 716, 716, 716, 716, 965, 965, 965, 965, 972, 972, 972, 972, 1017, 1017, 1112, 1112, 1587, 1587, 1669, 1669, 1669, 1669, 1718, 1718, 1718, 1718, 1764, 1764, 1771, 1771]}}, "density_of_states": {"bin_width_cm-1": 100, "percent_of_modes": [3, 11, 16, 7, 1, 8, 9, 3, 0, 14, 3, 1, 0, 0, 0, 3, 7, 11], "percent_imaginary": 2.3}, "mean_frequency_cm-1": null, "zero_point_energy_meV_per_atom": null, "vibrational_entropy_J_per_K_mol_atoms": null, "isochoric_heat_capacity_J_per_K_mol_atoms": null}, "ground_state": {"method": "r²SCAN", "program": "our DFT code", "energy_above_hull_meV_per_atom": 0, "magnetic_order": "none"}, "notes_on_the_results": {"notes": ["There are imaginary modes at 4 of the 4 wavevectors that were calculated. The lowest calculated mode is 109i cm⁻¹ at Γ. It has 100% of its kinetic energy on H, and moves the atoms mostly perpendicular to c. H moves furthest. So the crystal would distort at 0 K, unless zero-point motion prevents it. Heat can make such a structure stable, which harmonic phonons can't show.", "The optical frequencies at Γ are without the shift of the longitudinal modes, which takes none above the highest.", "The sums over the modes don't count as values, since they need every mode to be real. With every imaginary mode, which is 2.3% of all, taken as a real one of the same size, the sums over the zone give a mean frequency of 758 cm⁻¹, a zero-point energy of 141.0 meV per atom, and at 298 K an entropy of 12.4 and a heat capacity of 12.5 J/(K·mol of atoms). The lowest gap in the spectrum runs from 732 to 951 cm⁻¹."]}, "run_times": {"this_property": ["Our DFT code, r²SCAN single point (22 atoms, 192 k-points): 15 s on 4 vCPUs (AMD EPYC).", "Our DFT code, r²SCAN single point, 38 runs: from 10 s (22 atoms, 192 k-points) to 39 s (44 atoms, 96 k-points) on 16 vCPUs (AMD EPYC), summing to 14 min.", "Our DFT code, r²SCAN DFPT permittivity and Born charges with their ground state (22 atoms, 108 k-points, further k-points of its own for the field's response): 12 s on 16 vCPUs (AMD EPYC).", "phonopy, phonon spectrum and thermal properties from given force constants (22 atoms): 6 s on 4 vCPUs (AMD EPYC).", "phonopy, phonon density of states from given force constants (22 atoms): 4 s on 4 vCPUs (AMD EPYC).", "phonopy, phonon dispersion from given force constants (22 atoms): 2 s on 4 vCPUs (AMD EPYC).", "Together these used 3.7 vCPU-hours."]}}